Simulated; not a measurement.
{"material": "amorphous SiO₂/largely crystalline HfO₂ with an oxide layer of 50% Ga and 50% Ti", "family": "dipole layers between amorphous silica and largely crystalline hafnia", "design": {"dopant": "Ga", "codopant": "Ti", "share": 50}, "added_cations_1e14_per_cm2": {"Ga": 3.63, "Ti": 3.63}, "method": "Learned potentials made this structure. NEP89 quenched the two films, and PET-MAD relaxed them, and then, with every mass set to 25 u, melted the middle of the stack at 5000 K, held it at 3200 K for 4.5 ps, cooled it to 1400 K in 9 ps and then to 100 K, and relaxed it. r²SCAN at 500 eV (PAW, Γ point, dipole correction) then relaxed it for up to 12 steps, towards 0.12 eV/Å. Atoms tagged 0 stayed where the potentials put them, and those tagged 2 moved as one body. The undoped stacks' and crystalline oxides' values were calculated beforehand in the DFT code, with the same PAW files. A threshold shift is the vacuum step of a blank, which is the same stack with a layer of HfO₂, less this stack's.", "check_against_measurements": "This method missed its check: for six elements, differences between mean shifts were 0.32 V off, where 0.25 was allowed and predicting no change gives 0.44. That supports a large change's direction, and not its size. The other quantities are unchecked. No measured shift was compared for Ga. Measured with Ti alone, in other stacks: about +0.25 V for 1 nm of its oxide (Maeng et al., Applied Physics Letters 96, 082905, 2010).", "limits": "There is no silicon channel, gate metal or fixed charge, and the layer was put at the interface by hand. The potentials have no explicit long-range electrostatics. PET-MAD's energies favour large dipoles more than r²SCAN's do, so it probably exaggerates differences between layers. The slab's free faces can set its gap. The melt's height is fixed by an assumed volume for each oxide, which the added thickness mostly repeats.", "note": "This is one small glass. Its step scatters from glass to glass by 0.6 to 1.2 V, depending on the layer, so only the mean of many is a prediction. A state's shares are as the DFT code divides it among the atoms, and another division would give other shares.", "zero_of_the_shifts": "The blank only adds HfO₂ to HfO₂, which should shift nothing, yet its vacuum step lies 0.26 ± 0.05 V from that of the stack with no layer, for an unknown cause. So the zero of these shifts is unsure by about that much, and those from the blank were mostly more negative than the measured ones.", "threshold_shift_of_all_cells_V": {"mean": 0.102, "standard_error": 0.063, "cells": 127, "mean_from_the_stack_with_no_layer": 0.364}, "r2SCAN": {"vacuum_step_hafnia_less_silica_eV": -1.444, "slab_gap_eV": 3.286, "highest_filled_state_shares": {"O": 0.95, "Si": 0.0, "Hf": 0.04, "Ti": 0.0, "Ga": 0.0}, "lowest_empty_state_shares": {"O": 0.23, "Si": 0.01, "Hf": 0.02, "Ti": 0.71, "Ga": 0.03}, "threshold_shift_V": 0.048, "largest_force_left_eV_per_angstrom": 0.088, "dopants": {"Ga": {"effective_coordination_number": 4.2, "oxygen_bond_angstrom": 1.882, "share_of_its_oxygens_on_Si": 0.2, "share_of_its_oxygens_on_Hf": 0.73}, "Ti": {"effective_coordination_number": 3.98, "oxygen_bond_angstrom": 1.834, "share_of_its_oxygens_on_Si": 0.4, "share_of_its_oxygens_on_Hf": 0.33}}, "Si_O_Si_bridges": 43, "oxygens_on_one_Si": 10, "O_O_bonds": 0}, "structure_from_the_learned_potentials": {"cell_angstrom": [10.5, 10.5, 29.0], "elements": "O O Si O Si O O O O O Si Si O O O O O O O Si O O Si O O O O O Si O O O O Si O Si O Si O O Si O O O Si O O O Si O Si Si Si Si Si O O O O O O O O O Si Si Si Si O Si O Si O O O Hf O O O O O O O Hf Hf O O O O O Hf Hf O O O O O O Hf Hf O O Hf O Hf O O Hf Hf O Hf Hf O O Hf O Hf O O Hf O O O O O O Hf O Hf O O Hf O O O Hf O Hf Hf O O Hf Hf O O Ti O Ti O O Ga Ga O O O O O O O O O O Ga Ti Ga Ti", "tags": "1110110010000111110001001100101010111010100110110100000000110000011111112122121211122221112122111121111112211221122212222121222211221112112221121111111111111111111111", "positions_angstrom": [[3.042, 5.359, 14.18], [10.1, 3.919, 9.143], [1.258, 0.707, 9.394], [2.556, 7.418, 8.821], [9.533, 0.565, 13.383], [8.234, 3.66, 15.789], [2.048, 0.667, 7.994], [3.734, 3.728, 6.061], [1.297, 9.656, 9.903], [0.396, 8.59, 7.777], [4.088, 7.032, 8.471], [5.14, 9.681, 6.942], [4.251, 5.845, 7.384], [10.093, 9.594, 13.741], [2.75, 0.46, 12.858], [8.902, 2.319, 10.797], [0.623, 7.226, 10.34], [0.946, 5.409, 12.447], [7.866, 5.01, 7.672], [4.957, 4.532, 6.745], [5.914, 10.472, 8.144], [7.798, 0.136, 9.887], [1.022, 4.642, 8.635], [4.654, 8.32, 7.681], [5.419, 9.497, 12.478], [6.34, 8.642, 10.176], [7.579, 8.41, 7.973], [7.849, 2.363, 8.411], [7.754, 1.222, 11.121], [9.134, 9.117, 5.9], [0.229, 1.334, 12.629], [1.551, 3.405, 7.723], [7.061, 4.329, 10.01], [1.189, 8.236, 9.125], [8.884, 9.727, 18.491], [1.536, 6.095, 11.104], [5.518, 6.89, 12.12], [7.139, 3.821, 8.491], [3.025, 6.563, 11.56], [9.204, 5.132, 5.529], [1.734, 4.552, 13.638], [6.347, 9.361, 5.867], [3.873, 10.435, 6.269], [1.871, 4.997, 9.924], [6.296, 8.338, 11.761], [7.524, 7.031, 5.786], [4.832, 4.42, 11.426], [10.297, 1.234, 8.907], [2.306, 0.413, 6.411], [1.849, 1.61, 10.621], [7.704, 5.474, 6.123], [7.001, 9.549, 8.967], [0.225, 5.644, 5.916], [2.143, 3.384, 6.181], [7.676, 8.526, 6.347], [5.615, 3.677, 7.962], [6.231, 4.824, 5.717], [2.024, 1.841, 5.677], [4.853, 6.447, 9.725], [6.235, 6.12, 14.684], [0.423, 7.21, 5.46], [0.58, 5.734, 7.51], [1.295, 9.807, 5.745], [1.266, 4.502, 5.352], [0.193, 8.676, 6.185], [4.502, 5.996, 11.227], [6.366, 3.79, 11.369], [9.341, 2.485, 9.254], [9.118, 1.405, 14.693], [8.924, 2.21, 16.072], [2.096, 3.102, 12.947], [1.77, 1.634, 12.281], [9.251, 6.87, 21.814], [7.183, 4.506, 12.552], [7.502, 9.623, 23.587], [5.754, 8.334, 23.207], [4.167, 0.208, 20.038], [2.256, 4.35, 21.624], [9.042, 7.106, 18.834], [4.006, 1.94, 23.646], [4.634, 0.411, 14.938], [0.73, 10.212, 16.311], [7.312, 5.515, 20.011], [9.258, 3.092, 23.212], [0.503, 0.506, 22.113], [5.76, 4.342, 21.627], [0.507, 1.94, 23.64], [2.163, 1.384, 18.677], [8.952, 5.952, 14.104], [4.094, 3.074, 19.784], [9.252, 8.335, 23.206], [4.228, 6.289, 15.48], [3.999, 9.625, 23.581], [7.503, 7.183, 23.634], [2.361, 4.212, 18.197], [3.221, 10.068, 17.348], [3.851, 5.79, 20.032], [8.123, 6.12, 16.692], [7.503, 5.751, 22.107], [2.085, 3.057, 19.841], [7.503, 0.854, 20.017], [5.05, 4.339, 16.052], [6.225, 3.44, 19.746], [0.071, 3.009, 19.558], [2.496, 9.838, 19.305], [4.001, 7.185, 23.633], [4.004, 4.38, 23.579], [2.333, 6.526, 18.87], [9.239, 1.465, 18.901], [0.499, 9.626, 23.578], [4.002, 5.754, 22.107], [7.645, 8.069, 17.493], [8.146, 3.254, 19.079], [7.508, 1.938, 23.648], [4.004, 0.506, 22.119], [0.505, 4.381, 23.575], [5.958, 10.404, 19.141], [5.757, 9.593, 21.629], [2.254, 6.873, 21.809], [5.758, 3.089, 23.214], [2.256, 1.621, 21.825], [8.196, 1.353, 17.212], [5.753, 6.867, 21.817], [3.744, 8.093, 19.176], [2.251, 9.596, 21.623], [9.256, 4.346, 21.624], [2.256, 3.092, 23.21], [5.757, 1.618, 21.832], [4.241, 3.197, 17.567], [5.618, 1.903, 18.251], [9.254, 1.621, 21.828], [7.505, 0.504, 22.12], [0.637, 5.702, 19.999], [3.008, 6.423, 17.018], [1.176, 8.241, 19.06], [2.252, 8.337, 23.203], [0.741, 4.434, 14.976], [5.481, 6.749, 19.198], [0.503, 5.756, 22.102], [7.508, 4.379, 23.582], [9.248, 9.596, 21.627], [9.362, 4.958, 19.239], [9.834, 8.69, 19.76], [0.504, 7.185, 23.629], [8.201, 0.454, 12.46], [9.769, 5.766, 15.737], [10.358, 4.955, 17.432], [10.215, 9.007, 15.449], [7.678, 7.876, 12.45], [2.661, 2.524, 16.269], [6.853, 4.888, 16.053], [1.96, 0.916, 16.82], [0.248, 7.25, 15.756], [10.41, 2.31, 16.868], [6.129, 9.704, 17.26], [0.398, 0.118, 19.99], [4.09, 8.35, 14.907], [6.643, 8.411, 19.388], [8.518, 8.878, 15.935], [5.562, 4.668, 18.407], [6.403, 2.142, 11.359], [5.757, 7.052, 17.247], [4.626, 9.579, 16.272], [4.076, 9.921, 13.633], [1.152, 3.718, 16.727], [7.412, 6.19, 13.267]]}, "structure_after_r2SCAN": {"cell_angstrom": [10.5, 10.5, 29.0], "elements": "O O Si O Si O O O O O Si Si O O O O O O O Si O O Si O O O O O Si O O O O Si O Si O Si O O Si O O O Si O O O Si O Si Si Si Si Si O O O O O O O O O Si Si Si Si O Si O Si O O O Hf O O O O O O O Hf Hf O O O O O Hf Hf O O O O O O Hf Hf O O Hf O Hf O O Hf Hf O Hf Hf O O Hf O Hf O O Hf O O O O O O Hf O Hf O O Hf O O O Hf O Hf Hf O O Hf Hf O O Ti O Ti O O Ga Ga O O O O O O O O O O Ga Ti Ga Ti", "tags": "1110110010000111110001001100101010111010100110110100000000110000011111112122121211122221112122111121111112211221122212222121222211221112112221121111111111111111111111", "positions_angstrom": [[3.044, 5.292, 14.127], [10.105, 3.916, 9.154], [1.257, 0.702, 9.39], [2.556, 7.418, 8.821], [9.556, 0.474, 13.323], [8.212, 3.538, 15.735], [2.048, 0.667, 7.994], [3.734, 3.728, 6.061], [1.291, 9.654, 9.903], [0.396, 8.59, 7.777], [4.088, 7.032, 8.471], [5.14, 9.681, 6.942], [4.251, 5.845, 7.384], [10.094, 9.495, 13.691], [2.795, 0.428, 12.808], [8.89, 2.314, 10.8], [0.622, 7.219, 10.335], [0.946, 5.376, 12.424], [7.866, 5.01, 7.672], [4.957, 4.532, 6.745], [5.914, 10.472, 8.144], [7.806, 0.135, 9.868], [1.022, 4.642, 8.635], [4.654, 8.32, 7.681], [5.478, 9.475, 12.474], [6.354, 8.628, 10.168], [7.579, 8.41, 7.973], [7.849, 2.363, 8.411], [7.749, 1.207, 11.109], [9.134, 9.117, 5.9], [0.263, 1.218, 12.567], [1.551, 3.405, 7.723], [7.051, 4.32, 10.012], [1.189, 8.236, 9.125], [8.813, 9.555, 18.419], [1.537, 6.088, 11.097], [5.523, 6.87, 12.107], [7.139, 3.821, 8.491], [3.025, 6.561, 11.555], [9.204, 5.132, 5.529], [1.73, 4.499, 13.598], [6.347, 9.361, 5.867], [3.873, 10.435, 6.269], [1.883, 4.998, 9.913], [6.326, 8.304, 11.746], [7.524, 7.031, 5.786], [4.814, 4.402, 11.403], [10.293, 1.23, 8.919], [2.306, 0.413, 6.411], [1.88, 1.611, 10.589], [7.704, 5.474, 6.123], [7.001, 9.549, 8.967], [0.225, 5.644, 5.916], [2.143, 3.384, 6.181], [7.676, 8.526, 6.347], [5.615, 3.677, 7.962], [6.231, 4.824, 5.717], [2.024, 1.841, 5.677], [4.853, 6.448, 9.725], [6.238, 6.043, 14.638], [0.423, 7.21, 5.46], [0.58, 5.734, 7.51], [1.295, 9.807, 5.745], [1.266, 4.502, 5.352], [0.193, 8.676, 6.185], [4.496, 5.983, 11.218], [6.341, 3.757, 11.355], [9.34, 2.486, 9.26], [9.158, 1.326, 14.626], [8.915, 2.097, 16.008], [2.082, 3.05, 12.916], [1.793, 1.588, 12.239], [9.2, 6.719, 21.742], [7.157, 4.441, 12.554], [7.451, 9.472, 23.516], [5.703, 8.183, 23.136], [4.099, 0.046, 19.968], [2.205, 4.199, 21.552], [8.994, 6.953, 18.763], [3.954, 1.789, 23.574], [4.644, 0.334, 14.907], [0.609, 10.089, 16.351], [7.261, 5.362, 19.941], [9.207, 2.94, 23.14], [0.452, 0.355, 22.042], [5.708, 4.191, 21.555], [0.456, 1.789, 23.569], [2.086, 1.241, 18.626], [8.955, 5.854, 14.056], [4.048, 2.914, 19.699], [9.201, 8.184, 23.134], [4.225, 6.212, 15.446], [3.948, 9.473, 23.51], [7.452, 7.031, 23.562], [2.326, 4.066, 18.129], [3.155, 9.949, 17.261], [3.791, 5.648, 19.962], [8.078, 5.977, 16.63], [7.452, 5.6, 22.036], [2.03, 2.927, 19.778], [7.443, 0.684, 19.944], [5.023, 4.219, 15.972], [6.162, 3.292, 19.678], [0.022, 2.857, 19.493], [2.424, 9.694, 19.22], [3.95, 7.033, 23.562], [3.952, 4.228, 23.508], [2.27, 6.384, 18.8], [9.185, 1.316, 18.826], [0.448, 9.474, 23.506], [3.951, 5.602, 22.036], [7.607, 7.927, 17.414], [8.089, 3.089, 19.012], [7.456, 1.787, 23.577], [3.953, 0.355, 22.048], [0.454, 4.23, 23.503], [5.889, 10.25, 19.08], [5.706, 9.442, 21.557], [2.203, 6.721, 21.738], [5.707, 2.937, 23.142], [2.205, 1.469, 21.754], [8.186, 1.21, 17.122], [5.702, 6.715, 21.746], [3.67, 7.946, 19.088], [2.2, 9.445, 21.552], [9.205, 4.194, 21.552], [2.205, 2.941, 23.138], [5.706, 1.466, 21.761], [4.206, 3.061, 17.478], [5.57, 1.755, 18.165], [9.203, 1.47, 21.756], [7.454, 0.352, 22.049], [0.593, 5.533, 19.934], [2.977, 6.279, 16.958], [1.11, 8.09, 18.994], [2.201, 8.185, 23.131], [0.732, 4.367, 14.926], [5.416, 6.596, 19.112], [0.452, 5.604, 22.03], [7.457, 4.228, 23.51], [9.196, 9.444, 21.556], [9.307, 4.801, 19.168], [9.769, 8.536, 19.692], [0.453, 7.034, 23.558], [8.209, 0.401, 12.42], [9.748, 5.674, 15.69], [10.33, 4.832, 17.378], [10.149, 8.898, 15.402], [7.706, 7.815, 12.418], [2.612, 2.392, 16.203], [6.822, 4.748, 15.963], [1.866, 0.807, 16.774], [0.226, 7.157, 15.726], [10.392, 2.207, 16.809], [6.084, 9.561, 17.201], [0.33, -0.036, 19.922], [4.073, 8.267, 14.838], [6.575, 8.247, 19.307], [8.436, 8.743, 15.83], [5.515, 4.519, 18.337], [6.387, 2.111, 11.34], [5.696, 6.914, 17.156], [4.583, 9.476, 16.219], [4.097, 9.867, 13.589], [1.127, 3.614, 16.653], [7.414, 6.133, 13.23]]}, "run_times": ["melt and quench of 2 cells with the learned potential PET-MAD, 64 runs (166 atoms): 3,446 to 5,649 s each on 4 vCPUs (AMD EPYC).", "r²SCAN relaxation, 128 runs (166 atoms): 92 to 744 s each on 16 vCPUs (AMD EPYC, Intel Xeon).", "HSE06 single point, 4 runs (166 atoms): 446 to 1,304 s each on 16 vCPUs (AMD EPYC, Intel Xeon)."]}